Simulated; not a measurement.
{"formula": "MoO(P2O7)", "space_group": "C2/m", "property": "spin–orbit splittings at the band edges", "method": {"name": "r²SCAN with spin–orbit coupling", "program": "dft", "known_error": "In our tests on 11 semiconductors with no atom heavier than tellurium, r²SCAN's split-off energies were typically 5% under the measured ones (in Carrier and Wei, arXiv:cond-mat/0403409), while its gaps are usually too narrow, and its spin splittings have had only one test against measurement (Sakano et al., arXiv:1205.3005)."}, "notes": ["The bands, and so the gap, were made self-consistent with spin–orbit coupling, with no atom moved.", "The crystal has an inversion, which with time reversal keeps every level twofold, so no band's spins are split.", "Coordinates of k are in the reciprocal axes of the conventional cell.", "The remaining notes are on the crystal's structure and ground state.", "The gap in r²SCAN+rVV10 is typically 20 to 30% too narrow, by our tests."], "values": {"r²SCAN_gap_without_the_coupling_eV": 1.71, "r²SCAN_gap_with_the_coupling_eV": 1.71, "valence_top_at": "zone-boundary point k = (1, 0, 0)", "conduction_bottom_at": "zone-boundary point k = (1, 0, 0)", "valence_spin_splitting_meV": 0, "valence_spin_splitting_coefficient_α_eV_Å": 0, "conduction_spin_splitting_meV": 0, "conduction_spin_splitting_coefficient_α_eV_Å": 0}, "structure": {"cell": {"a": 15.203, "b": 5.151, "c": 6.902, "beta": 102.74}, "sites": [["Mo", "4i", 0.0976, 0, 0.2933], ["P", "4i", 0.3371, 0, 0.9534], ["P", "4i", 0.3421, 0, 0.3881], ["O", "4i", 0.0144, 0, 0.7583], ["O", "4i", 0.2392, 0, 0.8815], ["O", "4i", 0.2428, 0, 0.3633], ["O", "4i", 0.3747, 0, 0.1876], ["O", "8j", 0.1106, 0.2649, 0.1085], ["O", "8j", 0.1111, 0.2623, 0.5003]], "relaxed_in": "r²SCAN+rVV10", "starting_structure": "a guess, made by putting other elements into another crystal's structure, and relaxing or resizing it with learned potentials"}, "ground_state": {"method": "r²SCAN+rVV10", "program": "dft", "energy_above_hull_meV_per_atom": 0, "magnetic_order": "none"}, "notes_on_the_results": {"notes": ["Without the coupling, neither edge is a threefold level that lies clear of the other bands, so no split-off energy is given."]}, "run_times": {"this_property": ["r²SCAN single point (22 atoms, 48 k-points): 13 s on 4 vCPUs (AMD EPYC).", "r²SCAN single point (22 atoms, 144 k-points): 7 s on 16 vCPUs (AMD EPYC).", "r²SCAN single point with band energies (22 atoms, 48 k-points, bands at 77 k-points): 11 s on 16 vCPUs (AMD EPYC).", "r²SCAN single point with band energies (22 atoms, 48 k-points, bands at 5 k-points): 10 s on 4 vCPUs (AMD EPYC).", "r²SCAN+SOC single point with band energies (22 atoms, 48 k-points, with a search for the band edges over many further k-points): 27 s on 16 vCPUs (AMD EPYC).", "Together these used 14 vCPU-minutes."]}}